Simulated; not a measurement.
{"formula": "ScMgZr", "space_group": "P4/nmm", "property": "orbital make-up of the electronic states", "method": {"name": "r²SCAN, with Löwdin's projections of the states", "program": "our DFT code", "known_error": "In our tests on 61 crystals, our DFT code and VASP agreed within 0.05 eV on a centre and 1 point on a share nine times in ten, but another choice of orbitals often changes a share by 10 to 60% of itself, and typically moves a centre by 0.1 eV, or by 0.3 for an early metal's d and 0.7 for a metal's p."}, "notes": ["Our DFT code projects the states on free atoms' orbitals, made orthogonal by Löwdin's method, and our own script averages over energy, so counts and shares are approximate.", "A shell's centre is the mean energy of the middle 80% of its filled states, over all its element's atoms, and its marks are the means around their 10% and 90% points. Its count includes its share of the bonds, so a formally empty shell has one too.", "Energies are from the Fermi level, and states are counted down to −17 eV. A shell may have gaps between its marks, so its centre is a mean and needn't be a level. Weight in a distant band can pull a mark far out, and the centre too.", "Densities of states are of both spins, and are converged to about 5%, except beside narrow peaks and in dips. Those at the Fermi level are averaged over about 0.1 eV, so beside a steep edge they take in its tail.", "The rest of the states lies in shells that aren't named, such as most elements' outer s, or in no orbital, as between the atoms. Most metals' empty p shells aren't projected on, so their neighbours' counts and shares take in part of that weight.", "The d shell of Sc is wide enough to take in part of the neighbours' states, so its weight in the filled states and at the Fermi level can be too high."], "caution": "The crystal's structure or ground state is in some doubt; see the notes after the results.", "values": {"filled_shells": {"Sc 3d": {"electrons_per_atom": 1.8, "centre_eV": -0.84, "lower_mark_eV": -2.0, "upper_mark_eV": -0.2}, "Zr 4d": {"electrons_per_atom": 3.4, "centre_eV": -1.07, "lower_mark_eV": -2.4, "upper_mark_eV": -0.3}}, "states_at_the_fermi_level_per_eV_per_atom": 0.94, "mean_states_per_eV_per_atom_in_ranges_from_the_fermi_level": {"−1.5 to 0 eV": 1.1, "−0.3 to 0 eV": 1.02, "0 to 0.3 eV": 0.55, "0 to 1.5 eV": 0.93}, "shares_at_the_fermi_level_percent": {"Zr 4d": 37, "Sc 3d": 29, "the rest": 34}, "states_at_the_fermi_level_per_eV_per_atom_of_its_element": {"Sc 3d": 0.82, "Zr 4d": 1.05}}, "structure": {"origin_choice": 2, "cell": {"a": 3.229, "c": 13.478}, "sites": [["Sc", "2c", 0.25, 0.25, 0.0952], ["Mg", "2c", 0.25, 0.25, 0.4214], ["Zr", "2c", 0.25, 0.25, 0.7454]], "relaxed_in": "r²SCAN", "starting_structure": "a calculated one from the Alexandria database"}, "ground_state": {"method": "r²SCAN", "program": "our DFT code", "energy_above_hull_meV_per_atom": 40, "magnetic_order": "none"}, "notes_on_the_results": {"notes": ["Within 1.5 eV of the Fermi level the density of states, per eV and atom and averaged over about 0.1 eV, is highest (1.82) at +0.80 eV. It stays above half of that from +0.58 to +1.08 eV. Within 1.5 eV of the Fermi level it is lowest (0.29) at +0.35 eV.", "The remaining notes are on the crystal's structure and ground state.", "Another structure of this formula, one from Alexandria in space group I4mm, lies 32 meV per atom below the crystal."]}, "run_times": {"this_property": ["Our DFT code, r²SCAN single point with density of states (6 atoms, 363 k-points, 2,000-point k-mesh for the density of states): 46 s on 4 vCPUs (Intel Xeon)."]}}